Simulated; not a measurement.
{"formula": "Ba3Rh2MoO9", "space_group": "P6_3/mmc", "property": "electronic permittivity and Born charges", "method": {"name": "HSE06 perturbation theory, with the ions held, on the structure from r²SCAN", "program": "dft", "known_error": "In our tests of HSE06 on 19 crystals without moments, the electronic permittivity was typically 2% from the measured one, and at worst 35% too low."}, "notes": ["The indices and the reflectance, at normal incidence, hold well below the gap and above the vibrations, and the polarisability is by Clausius and Mossotti's relation. A single permittivity is a mean over directions, and the single index and the reflectance follow from the mean electronic permittivity. The principal indices are listed lowest first, and the birefringence is their spread.", "Tensors have x along a and y in the plane of a and b, and a Born tensor is that of the atom at its site's listed position, with a row for each direction of the field. An element's sites are numbered in the structure's order.", "The structure's stability wasn't tested in HSE06.", "The remaining notes are on the crystal's structure and ground state.", "In our tests on compounds of Rh, Ir, Pd, Pt or Au with oxygen or a halogen, the gap in r²SCAN was typically 30 to 50% narrower than HSE06's, which may itself be too wide."], "caution": "Some of these results are doubtful; see the notes after them.", "values": {"electronic_permittivity": 6.06, "refractive_index": 2.46, "principal_refractive_indices": [2.411, 2.411, 2.563], "birefringence": 0.152, "reflectance_below_the_gap": 0.178, "electronic_polarisability_Å3_per_formula_unit": 30.4, "electronic_permittivity_tensor": [[5.81, 0, 0], [0, 5.81, 0], [0, 0, 6.57]], "born_charges_e": [{"site": "Ba1", "mean": 2.82, "tensor": [[2.69, 0, 0], [0, 2.69, 0], [0, 0, 3.07]]}, {"site": "Ba2", "mean": 3.1, "tensor": [[3.29, 0, 0], [0, 3.29, 0], [0, 0, 2.71]]}, {"site": "Rh", "mean": 2.09, "tensor": [[1.65, 0, 0], [0, 1.65, 0], [0, 0, 2.96]]}, {"site": "Mo", "mean": 9.34, "tensor": [[9.23, 0, 0], [0, 9.23, 0], [0, 0, 9.55]]}, {"site": "O1", "mean": -2.16, "tensor": [[-1.26, 0, 0], [0, -2.8, 0], [0, 0, -2.43]]}, {"site": "O2", "mean": -2.67, "tensor": [[-1.49, 0, 0], [0, -3.75, -1.69], [0, -1.88, -2.78]]}]}, "structure": {"cell": {"a": 5.721, "c": 14.302}, "sites": [["Ba", "2b", 0, 0, 0.25], ["Ba", "4f", "1/3", "2/3", 0.0971], ["Rh", "4f", "1/3", "2/3", 0.6561], ["Mo", "2a", 0, 0, 0], ["O", "6h", 0.515, 0.03, 0.25], ["O", "12k", 0.1592, 0.3184, 0.5768]], "relaxed_in": "r²SCAN", "starting_structure": "a guess, made by putting other elements into another crystal's structure, and relaxing or resizing it with learned potentials"}, "ground_state": {"method": "r²SCAN", "program": "dft", "energy_above_hull_meV_per_atom": 0, "magnetic_order": "none"}, "notes_on_the_results": {"notes": ["Where the gap without exact exchange is narrow or closed, as it is here, HSE06's electronic permittivity can be far off."]}, "run_times": {"this_property": ["HSE06 single point (30 atoms, 32 k-points): 60 s on 16 vCPUs (Intel Xeon).", "HSE06 DFPT permittivity and Born charges with their ground state (30 atoms, 32 k-points, further k-points of its own for the field's response): 2.8 min on 32 vCPUs (Intel Xeon).", "Together these used 1.8 vCPU-hours."]}}